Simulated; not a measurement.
{"formula": "Co2Ge", "space_group": "Pnma", "property": "shifts of the vibrations at Γ with pressure", "method": {"name": "harmonic modes at Γ, from force constants by displacements in r²SCAN, in cells with 2% less and more volume, with the shape and atoms relaxed, in the same magnetic order", "program": "The DFT code, with our own scripts for the modes and their slopes", "known_error": "In our only test on a metal, Sb, the slope was nearly twice the measured one, while in 14 insulators without moments, half of 62 measured slopes, all under 10 cm⁻¹ per GPa, were met within 0.4."}, "notes": ["A Grüneisen parameter is −d ln ν/d ln V, and a slope is that times the frequency over the bulk modulus, both at zero pressure and 0 K.", "In our tests, two codes' Grüneisen parameters differed by up to 0.15 for lines above 170 cm⁻¹, and mostly by up to 0.4 for those from 90 to 150, and none under 90 was compared. For a line near 90 cm⁻¹ that pressure softens fast, they were −5.9 and −4.4.", "In our tests on 20 non-magnetic metals in r²SCAN, 1.5 times the k-points along each axis changed the highest line's Grüneisen parameter by 3% or less in 18, and by 10 and 14% in the other two.", "The k-points can move a metal's low modes far: in our tests a denser mesh raised one by half in one metal, and made a large imaginary one real in another.", "The remaining notes are on the crystal's structure and ground state.", "r²SCAN puts the magnetic metals Cr, Fe and Co too low in energy beside many of their compounds, so one that has been made can seem unstable, most of all where that element is among its competing phases.", "r²SCAN can give a metal moments that are too large, or that the real one lacks, and can choose the wrong order."], "caution": "Some of these results are doubtful; see the notes after them.", "values": {"highest_mode_slope_cm-1_per_GPa": 2.9, "highest_mode_gruneisen_parameter": 1.83, "least_gruneisen_parameter_of_modes_from_50_cm-1": 1.4, "modes": [{"frequency_cm-1": 89, "symmetry": "B1u", "allowed_in": "infrared", "gruneisen_parameter": 2.3, "slope_cm-1_per_GPa": 1.0, "kinetic_energy_and_motion": "Co 50%, Ge 50%"}, {"frequency_cm-1": 103, "symmetry": "Au", "allowed_in": "neither Raman nor infrared", "gruneisen_parameter": 2.8, "slope_cm-1_per_GPa": 1.4, "kinetic_energy_and_motion": "Co 63%, Ge 37%"}, {"frequency_cm-1": 110, "symmetry": "Ag", "allowed_in": "Raman", "gruneisen_parameter": 1.7, "slope_cm-1_per_GPa": 0.9, "kinetic_energy_and_motion": "Co 55%, Ge 45%"}, {"frequency_cm-1": 125, "symmetry": "B2g", "allowed_in": "Raman", "gruneisen_parameter": 2.2, "slope_cm-1_per_GPa": 1.4, "kinetic_energy_and_motion": "Ge 66%, Co 34%"}, {"frequency_cm-1": 129, "symmetry": "Ag", "allowed_in": "Raman", "gruneisen_parameter": 1.4, "slope_cm-1_per_GPa": 0.9, "kinetic_energy_and_motion": "Ge 54%, Co 46%"}, {"frequency_cm-1": 133, "symmetry": "B3g", "allowed_in": "Raman", "gruneisen_parameter": 3.1, "slope_cm-1_per_GPa": 2.1, "kinetic_energy_and_motion": "Co 58%, Ge 42%"}, {"frequency_cm-1": 140, "symmetry": "B1g", "allowed_in": "Raman", "gruneisen_parameter": 1.8, "slope_cm-1_per_GPa": 1.3, "kinetic_energy_and_motion": "Ge 55%, Co 45%"}, {"frequency_cm-1": 142, "symmetry": "B3u", "allowed_in": "infrared", "gruneisen_parameter": 2.2, "slope_cm-1_per_GPa": 1.6, "kinetic_energy_and_motion": "Ge 51%, Co 49%"}, {"frequency_cm-1": 169, "symmetry": "B1g", "allowed_in": "Raman", "gruneisen_parameter": 2.2, "slope_cm-1_per_GPa": 1.9, "kinetic_energy_and_motion": "Co 97%"}, {"frequency_cm-1": 176, "symmetry": "B2g", "allowed_in": "Raman", "gruneisen_parameter": 2.17, "slope_cm-1_per_GPa": 1.9, "kinetic_energy_and_motion": "Co 85%"}, {"frequency_cm-1": 177, "symmetry": "Ag", "allowed_in": "Raman", "gruneisen_parameter": 1.99, "slope_cm-1_per_GPa": 1.8, "kinetic_energy_and_motion": "Co 77%, Ge 23%"}, {"frequency_cm-1": 178, "symmetry": "B3g", "allowed_in": "Raman", "gruneisen_parameter": 2.6, "slope_cm-1_per_GPa": 2.4, "kinetic_energy_and_motion": "Co 94%"}, {"frequency_cm-1": 180, "symmetry": "B3u", "allowed_in": "infrared", "gruneisen_parameter": 1.69, "slope_cm-1_per_GPa": 1.5, "kinetic_energy_and_motion": "Co 75%, Ge 25%"}, {"frequency_cm-1": 182, "symmetry": "Ag", "allowed_in": "Raman", "gruneisen_parameter": 2.26, "slope_cm-1_per_GPa": 2.1, "kinetic_energy_and_motion": "Co 87%"}, {"frequency_cm-1": 186, "symmetry": "Au", "allowed_in": "neither Raman nor infrared", "gruneisen_parameter": 2.64, "slope_cm-1_per_GPa": 2.5, "kinetic_energy_and_motion": "Co 96%"}, {"frequency_cm-1": 187, "symmetry": "B3u", "allowed_in": "infrared", "gruneisen_parameter": 2.5, "slope_cm-1_per_GPa": 2.4, "kinetic_energy_and_motion": "Co 89%"}, {"frequency_cm-1": 201, "symmetry": "B2g", "allowed_in": "Raman", "gruneisen_parameter": 2.2, "slope_cm-1_per_GPa": 2.2, "kinetic_energy_and_motion": "Co 61%, Ge 39%"}, {"frequency_cm-1": 202, "symmetry": "B1u", "allowed_in": "infrared", "gruneisen_parameter": 2.36, "slope_cm-1_per_GPa": 2.4, "kinetic_energy_and_motion": "Ge 54%, Co 46%; stretches Co–Ge"}, {"frequency_cm-1": 222, "symmetry": "B2u", "allowed_in": "infrared", "gruneisen_parameter": 2.4, "slope_cm-1_per_GPa": 2.7, "kinetic_energy_and_motion": "Co 98%"}, {"frequency_cm-1": 224, "symmetry": "B2g", "allowed_in": "Raman", "gruneisen_parameter": 1.95, "slope_cm-1_per_GPa": 2.2, "kinetic_energy_and_motion": "Co 73%, Ge 27%"}, {"frequency_cm-1": 232, "symmetry": "B1u", "allowed_in": "infrared", "gruneisen_parameter": 2.35, "slope_cm-1_per_GPa": 2.8, "kinetic_energy_and_motion": "Co 84%, Ge 16%"}, {"frequency_cm-1": 233, "symmetry": "B3u", "allowed_in": "infrared", "gruneisen_parameter": 2.09, "slope_cm-1_per_GPa": 2.5, "kinetic_energy_and_motion": "Co 64%, Ge 36%"}, {"frequency_cm-1": 250, "symmetry": "B2g", "allowed_in": "Raman", "gruneisen_parameter": 2.43, "slope_cm-1_per_GPa": 3.1, "kinetic_energy_and_motion": "Co 63%, Ge 37%; stretches Co–Ge"}, {"frequency_cm-1": 251, "symmetry": "B1u", "allowed_in": "infrared", "gruneisen_parameter": 2.5, "slope_cm-1_per_GPa": 3.2, "kinetic_energy_and_motion": "Co 100%"}, {"frequency_cm-1": 257, "symmetry": "B3u", "allowed_in": "infrared", "gruneisen_parameter": 2.0, "slope_cm-1_per_GPa": 2.6, "kinetic_energy_and_motion": "Co 61%, Ge 39%; stretches Co–Ge"}, {"frequency_cm-1": 258, "symmetry": "Ag", "allowed_in": "Raman", "gruneisen_parameter": 2.45, "slope_cm-1_per_GPa": 3.2, "kinetic_energy_and_motion": "Co 78%, Ge 22%; stretches Co–Ge"}, {"frequency_cm-1": 279, "symmetry": "B2g", "allowed_in": "Raman", "gruneisen_parameter": 2.44, "slope_cm-1_per_GPa": 3.4, "kinetic_energy_and_motion": "Co 83%, Ge 17%"}, {"frequency_cm-1": 281, "symmetry": "Au", "allowed_in": "neither Raman nor infrared", "gruneisen_parameter": 1.5, "slope_cm-1_per_GPa": 2.1, "kinetic_energy_and_motion": "Ge 59%, Co 41%; stretches Co–Ge"}, {"frequency_cm-1": 283, "symmetry": "B1u", "allowed_in": "infrared", "gruneisen_parameter": 1.81, "slope_cm-1_per_GPa": 2.6, "kinetic_energy_and_motion": "Co 58%, Ge 42%; stretches Co–Ge"}, {"frequency_cm-1": 286, "symmetry": "B2u", "allowed_in": "infrared", "gruneisen_parameter": 1.45, "slope_cm-1_per_GPa": 2.1, "kinetic_energy_and_motion": "Ge 60%, Co 40%; stretches Co–Ge"}, {"frequency_cm-1": 287, "symmetry": "Ag", "allowed_in": "Raman", "gruneisen_parameter": 1.81, "slope_cm-1_per_GPa": 2.6, "kinetic_energy_and_motion": "Co 57%, Ge 43%; stretches Co–Ge"}, {"frequency_cm-1": 298, "symmetry": "B3g", "allowed_in": "Raman", "gruneisen_parameter": 1.64, "slope_cm-1_per_GPa": 2.5, "kinetic_energy_and_motion": "Ge 52%, Co 48%; stretches Co–Ge"}, {"frequency_cm-1": 317, "symmetry": "B1g", "allowed_in": "Raman", "gruneisen_parameter": 1.83, "slope_cm-1_per_GPa": 2.9, "kinetic_energy_and_motion": "Co 58%, Ge 42%; stretches Co–Ge"}], "bulk_modulus_GPa": 197, "percent_change_of_axes_for_1_percent_of_volume": {"a": 0.45, "b": 0.28, "c": 0.26}}, "structure": {"cell": {"a": 4.988, "b": 3.819, "c": 7.144}, "sites": [["Co", "4c", 0.0365, 0.25, 0.2236], ["Co", "4c", 0.1743, 0.25, 0.5624], ["Ge", "4c", 0.2033, 0.25, 0.8954]], "relaxed_in": "r²SCAN", "starting_structure": "a calculated one from the Materials Project"}, "ground_state": {"method": "r²SCAN", "program": "dft", "energy_above_hull_meV_per_atom": 81, "magnetic_order": "ferromagnetic"}, "notes_on_the_results": {"notes": ["If it's really a metal, free electrons largely hide the infrared lines.", "A separate calculation of its harmonic spectrum, by frozen waves, found no imaginary mode at its own wavevectors."]}, "run_times": {"this_property": ["r²SCAN relaxation in a fixed cell, 6 runs (12 atoms, 630 k-points, spin-polarised): from 27 s (2 steps) to 98 s (3 steps) on 16 vCPUs, summing to 5.0 min.", "r²SCAN finite-difference Γ-point phonons with their ground state, 3 runs (12 atoms, 630 k-points, spin-polarised): 18 to 25 min each on 16 vCPUs (AMD EPYC), summing to 67 min.", "Together these used 19 vCPU-hours."]}}